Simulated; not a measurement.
{"formula": "Cs2RbPtO2", "space_group": "Pnnm", "property": "effective masses", "method": {"name": "r²SCAN+rVV10 without spin–orbit coupling or phonons, as the bare bands' conductivity masses, averaged over each edge's carriers at 300 K", "program": "The DFT code and BoltzTraP2 26.3.1"}, "notes": ["A carrier's mass is the harmonic mean over directions.", "The distance to the next band is the least at one k-point, among the states within 0.1 eV of the edge.", "The masses are averaged over magnetic domains.", "Spin–orbit coupling on its heavy atoms can change the masses markedly.", "The moments are held in their order, which a real crystal may have lost at 300 K. Another order, even of nearly the same energy, can halve or double a heavy mass.", "Values are capped at 50 mₑ. A heavier mass is only rough, and the interpolation's noise can make it far too light.", "The remaining notes are on the crystal's structure and ground state.", "Without a U, the gap in r²SCAN+rVV10 of a compound with moments on an open d shell can be several times too narrow.", "The magnetic orders were compared without spin–orbit coupling, which is strong on Pt, and can change which is lowest.", "r²SCAN+rVV10 can choose the wrong magnetic order, or give one to a crystal that really has none."], "caution": "Some of these results are doubtful; see the notes after them.", "structure": {"cell": {"a": 6.195, "b": 11.28, "c": 4.574}, "sites": [["Cs", "4g", 0.3955, 0.2351, 0], ["Rb", "2a", 0, 0, 0], ["Pt", "2c", 0, 0.5, 0], ["O", "4g", 0.2534, 0.6009, 0]], "relaxed_in": "r²SCAN+rVV10", "starting_structure": "a calculated one from the Alexandria database"}, "values": {"electron_mass_mₑ": 11, "electron_masses_by_direction_mₑ": {"along a": 6.4, "along c": 9.0, "along b": "over 50"}, "electron_density_of_states_mass_mₑ": 9.9, "effective_density_of_conduction_states_at_300_K_per_cm3": 7.8e+20, "distance_to_the_next_conduction_band_of_its_spin_eV": 0.0, "hole_mass_mₑ": 7.4, "hole_masses_by_direction_mₑ": {"along a": 5.1, "along c": 6.9, "along b": 15}, "hole_density_of_states_mass_mₑ": 9.1, "effective_density_of_valence_states_at_300_K_per_cm3": 6.9e+20, "distance_to_the_next_valence_band_of_its_spin_eV": 0.0}, "ground_state": {"method": "r²SCAN+rVV10", "program": "dft", "energy_above_hull_meV_per_atom": 20, "magnetic_order": "antiferromagnetic"}, "notes_on_the_results": {"notes": ["Electrons: 6.39 mₑ along a, 8.98 along c and 220 along b, with a harmonic mean of 11.0. Their density-of-states mass, with all bands and valleys, is 9.88 mₑ. At the edge's own wavevector, the next band of its spin lies 0.01 eV higher. Among the states within 0.1 eV of the edge, that vertical distance falls to zero.", "The gap of these bands, 0.28 eV, is well under HSE06's, 1.59, but HSE06 can overstate the gaps of such compounds, so either may be the nearer.", "The real crystal may be a metal, without these band edges.", "The magnetic cell is twice as large as the crystal's primitive cell. That folds the bands, so the next band can be the same one, brought from another wavevector."], "on_the_method": {"known_error": "We have no test on magnets or on bands as narrow as its electrons' and holes', whose masses depend strongly on the functional, and whose real carriers often hop as small polarons."}}, "run_times": {"this_property": ["r²SCAN+rVV10 single point with band energies, 6 runs (24 atoms, 60 k-points, spin-polarised): from 37 s (bands at 1 k-point) to 7.1 min (bands at 219 k-points) on 16 vCPUs (Intel Xeon), summing to 15 min.", "BoltzTraP2, band interpolation and Boltzmann transport (24 atoms, 12 bands, 264 irreducible k-points): 4 s on 4 vCPUs (Intel Xeon).", "Together these used 4.0 vCPU-hours."]}}